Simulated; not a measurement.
{"formula": "Mg5SnO4(BO3)2", "space_group": "C2/m", "property": "refractive index and optical absorption", "method": {"name": "r²SCAN by independent particles, moved to HSE06's gap, without excitons, local fields, phonons or spin–orbit coupling", "program": "dft", "known_error": "In our tests on 54 crystals with direct gaps over 1.2 eV, it missed the refractive index measured below the gap by 3% on average, while Abbe numbers were about a quarter too high, and absorption near the edge was often only half the measured."}, "notes": ["The remaining notes are on the crystal's structure and ground state.", "The gap in r²SCAN is typically 20 to 30% too narrow, by our tests."], "values": {"refractive_index_at_long_wavelengths": 1.7, "electronic_permittivity": 2.9, "refractive_index_at_589_nm": 1.72, "refractive_index_at_589_nm_by_polarisation": {"along b": 1.71, "perpendicular to the ab plane": 1.72, "along a": 1.73}, "birefringence_at_long_wavelengths": 0.026, "birefringence_at_589_nm": 0.027, "abbe_number": 62, "onset_of_direct_absorption_at_1_per_μm_eV": 6.04, "onset_above_band_gap_eV": 0.12, "onset_of_direct_absorption_at_10_per_μm_eV": 6.77, "direct_absorption_at_589_nm_per_μm": 0, "efficiency_of_an_ideal_solar_cell_0.5_μm_thick_by_direct_absorption_percent": 0.0}, "structure": {"cell": {"a": 18.701, "b": 6.117, "c": 15.509, "beta": 127.07}, "sites": [["Mg", "4g", 0, 0.2395, 0], ["Mg", "4h", 0, 0.2413, 0.5], ["Mg", "4i", 0.0583, 0, 0.3797], ["Mg", "4i", 0.177, 0, 0.1177], ["Mg", "4i", 0.2431, 0, 0.9981], ["Mg", "4i", 0.2451, 0, 0.5002], ["Mg", "8j", 0.1391, 0.2526, 0.782], ["Mg", "8j", 0.1429, 0.2449, 0.282], ["Sn", "4i", 0.3221, 0, 0.8843], ["Sn", "4i", 0.437, 0, 0.6136], ["B", "4i", 0.0397, 0, 0.8588], ["B", "4i", 0.1809, 0, 0.6381], ["B", "4i", 0.3161, 0, 0.3577], ["B", "4i", 0.4553, 0, 0.1391], ["O", "4i", 0.0465, 0, 0.2371], ["O", "4i", 0.0527, 0, 0.9567], ["O", "4i", 0.0959, 0, 0.5429], ["O", "4i", 0.1121, 0, 0.8552], ["O", "4i", 0.1907, 0, 0.7355], ["O", "4i", 0.2426, 0, 0.3585], ["O", "4i", 0.2572, 0, 0.6439], ["O", "4i", 0.3067, 0, 0.2629], ["O", "4i", 0.3831, 0, 0.1411], ["O", "4i", 0.4035, 0, 0.4554], ["O", "4i", 0.4473, 0, 0.044], ["O", "4i", 0.4577, 0, 0.7647], ["O", "8j", 0.0197, 0.2536, 0.6429], ["O", "8j", 0.1232, 0.254, 0.1429], ["O", "8j", 0.155, 0.2582, 0.4229], ["O", "8j", 0.2321, 0.2583, 0.0771]], "relaxed_in": "r²SCAN", "starting_structure": "a calculated one from the Alexandria database"}, "ground_state": {"method": "r²SCAN", "program": "dft", "energy_above_hull_meV_per_atom": 0, "magnetic_order": "none"}, "notes_on_the_results": {"notes": ["Every transition is moved up by 0.99 eV, which makes the least direct gap 5.91 eV, as in HSE06. That is also its band gap. The calculated cell is nearly 2 copies of a smaller one, whose bands it folds together, so the least direct gap here may be an indirect gap of that smaller cell.", "The transition across r²SCAN's least direct gap, at Γ in this cell's folded zone, is weak: its Kane energy 2|p|²/m is 0.53 eV, as a mean over polarisations. That is summed over the 2 transitions within about 0.03 eV of the lowest. The first transition at that point whose mean Kane energy is 1 eV or more lies 0.09 eV higher.", "Some polarisation reaches 1 per μm at 5.97 eV, and at 6.35 eV all of them do, a spread of 0.38 eV. The first polarisation lies perpendicular to the ab plane and the last along b, 90° apart.", "Up to 13 eV, the mean ε₂, smoothed by 0.1 eV, has peaks of 1.3 at 7.7 eV, 1.9 at 9.1 eV, 2.8 at 10.2 eV and 3.4 at 11.2 eV.", "The onsets share the error of HSE06's gap. In our tests on crystals other than halides to which it gave 4 to 6 eV, HSE06 missed 14 measured band gaps by 0.4 eV on average, nearly always too narrow, and 28 edges of absorption by as much, either way."]}, "run_times": {"this_property": ["HSE06 single point with band energies (72 atoms, 12 k-points, bands at 5 k-points): 38 s on 32 vCPUs (AMD EPYC).", "r²SCAN single point with independent-particle optics (72 atoms, 30 k-points, 432 bands, k·p interpolation between the k-points): 92 s on 16 vCPUs (AMD EPYC).", "r²SCAN single point with independent-particle optics (72 atoms, 30 k-points, 1 k-point for the optics, 116 empty bands): 38 s on 16 vCPUs (AMD EPYC).", "Together these used 55 vCPU-minutes."]}}